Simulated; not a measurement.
{"formula": "Mg2As2O7", "space_group": "C2/m", "property": "relaxed structure and formation energy", "method": {"name": "r²SCAN", "program": "dft", "known_error": "On oxides and halides in our tests, it missed measured formation enthalpies by 0.07 eV per atom and volumes by 1% on average. Its competing phases and elements may have used any of our builds. Put on one zero, their energies agreed within 0.13 meV per atom in nine of ten, but about one magnetic run in fifty ended in another state."}, "notes": ["A learned potential took the relaxation's first steps, and DFT finished it. No distortion of lower symmetry was looked for, except any that an order of spins or orbitals brings, so the crystal may be unstable against one.", "The hull is built from a list of measured and predicted phases of these elements, in the same method. Most of those were relaxed by a learned potential and then loosely by DFT, which in a few left the potential's cell as it was.", "A label such as O1 counts that element's sites, in the structure's order.", "The formation energy is relative to hcp Mg, black As (not its usual form) and O₂ molecules.", "Our list of phases has no other structure of this formula, so none was compared.", "The gap in r²SCAN is typically 20 to 30% too narrow, by our tests."], "structure": {"cell": {"a": 6.564, "b": 8.528, "c": 4.773, "beta": 103.41}, "sites": [["Mg", "4g", 0, 0.3109, 0], ["As", "4i", 0.2344, 0, 0.4014], ["O", "2c", 0, 0, 0.5], ["O", "4i", 0.4025, 0, 0.7255], ["O", "8j", 0.2338, 0.1639, 0.2093]], "relaxed_in": "r²SCAN", "before_relaxation": {"source": "a measured one from the Crystallography Open Database", "space_group": "C2/m", "cell": {"a": 6.584, "b": 8.507, "c": 4.761, "beta": 103.88}, "sites": [["Mg", "4g", 0, 0.303, 0], ["As", "4i", 0.23, 0, 0.392], ["O", "2c", 0, 0, 0.5], ["O", "4i", 0.406, 0, 0.739], ["O", "8j", 0.23, 0.165, 0.208]]}}, "values": {"formation_energy_eV_per_atom": -2.047, "energy_above_hull_meV_per_atom": 0, "cohesive_energy_eV_per_atom": 4.69, "band_gap_eV": 4.31, "gap_is_direct": true, "least_direct_gap_eV": 4.31, "density_g_per_cm3": 3.97, "volume_Å3_per_atom": 11.81, "magnetic_order": "none", "dimensions_of_bonding": 3, "is_polar": false, "nearest_neighbours_Å": {"As–O": 1.67, "Mg–O": 2.05}, "neighbours": {"Mg": "6 O (2 at 2.05, 2 at 2.08 and 2 at 2.22 Å)", "As": "4 O (2 at 1.67, 1 at 1.68 and 1 at 1.71 Å) [AsO₄ tetrahedron, angles 101 to 115°]", "O1": "2 As at 1.71 Å (180° apart)", "O2": "1 As at 1.68 Å and 2 Mg at 2.08 Å", "O3": "1 As at 1.67 Å and 2 Mg at 2.05 and 2.22 Å"}, "shortest_distances_of_other_pairs_Å": {"Mg–Mg": 3.23}, "lowest_mixture_of_other_formulas": [{"formula": "Mg3(AsO4)2", "space_group": "I-4", "share_of_atoms": 0.591, "formation_energy_eV_per_atom": -2.233, "structure_is_from": "the Materials Project"}, {"formula": "MgAs2O6", "space_group": "P-31m", "share_of_atoms": 0.409, "formation_energy_eV_per_atom": -1.771, "structure_is_by_analogy": true}], "energy_above_that_mixture_meV_per_atom": -3}, "measured": ["Measured at an unlisted temperature: a = 6.584 Å, b = 8.507 Å, c = 4.761 Å and β = 103.88° (Bulletin de l'Academie Polonaise des Sciences, Serie des Sciences Chimiques 11, 361, 1963; COD 1528705). The relaxed volume is 0.4% larger. In the measured cell, the relaxed fractional coordinates put every atom within 0.07 Å of its measured place.", "Measured: density 4.004 g/cm³ (thortveitite type, X-ray density).", "Measured: density 3.982 g/cm³ (thortveitite type, directly measured density).", "Measured: volume 11.77 Å³/atom (diffraction)."], "notes_on_the_results": {"notes": ["Through its 6 O, Mg shares edges with 3 Mg, and corners with 6 As. Through its 4 O, As shares corners with 6 Mg and 1 As (As–O–As 180°).", "The relaxed crystal is itself among the listed phases, one from the Materials Project, and the Materials Project or the COD lists a sample in its space group.", "No moments survive from a start with parallel spins.", "The band gap is direct, at Γ."]}, "run_times": {"relaxation_and_ground_state": ["r²SCAN single point (11 atoms, 80 k-points, spin-polarised): 3 s on one H100 GPU.", "r²SCAN single point (11 atoms, 288 k-points): 14 s on 4 vCPUs (Intel Xeon Platinum 8375C).", "r²SCAN relaxation (11 atoms, 80 k-points, 6 steps): 11 s on 4 vCPUs (Intel Xeon 6975P-C).", "r²SCAN single point with band energies, 2 runs (11 atoms, 80 k-points): 8 s (bands at 5 k-points) and 15 s (bands at 145 k-points) on 4 vCPUs (Intel Xeon).", "Together these used 3.2 vCPU-minutes and 3 s of an H100."]}}